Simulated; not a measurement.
{"property": "capture of carriers at a defect's level", "host": "zinc-blende GaAs", "formula": "GaAs", "space_group": "F-43m", "defect": "As on a site of Ga next to Mg on a site of Ga", "symbol": "As_Ga–Mg_Ga", "level": "(0/-1)", "series": ["Capture at the levels of As_Ga–Mg_Ga in zinc-blende GaAs", "Capture at the (0/-1) level of As_Ga in zinc-blende GaAs, alone and with a neighbouring defect", "Capture at the (0/-1) level of Mg_Ga in zinc-blende GaAs, alone and with a neighbouring defect"], "method": "Every value is calculated by DFT, and not measured, in our plane-wave PAW DFT code. Each is under its method's name: the screened hybrid HSE06; DD-r²SCAN, which is r²SCAN with a share of 1/ε∞ = 0.086 of unscreened exact exchange; the middle-range hybrid HISS; or plain r²SCAN, whose gap is too narrow. The cell has 216 sites, on r²SCAN's lattice, with one mean-value k-point and smooth cutoffs centred on 300 eV (HSE06 and HISS) and 360 eV (DD-r²SCAN and r²SCAN). The defect's runs and the band edges take large frozen cores for As. Each charge's start came from a search of many sites, shapes and spins in r²SCAN and HSE06, on an earlier build. HSE06 relaxed those starts. To find two states that a downhill path joins, one charge's structure is then given the other charge and relaxed. Each method relaxed both states at those spins, and followed each along the line through the minima, with closed shells kept unpolarised. Lower electronic states were searched for at both minima's structures, and not at the other points. The points take a looser SCF tolerance than the default, which moved a test's energy by under 0.2 meV. Where the carrier leaves its orbital on the defect, the difference of the two curves is extended as a straight line. Levels have Kumagai and Oba's correction (Phys. Rev. B 89, 195205), and count from that method's own band edges. The ions beyond the cell are added, as a second vibration that a point charge displaces, to the relaxation energies, Huang–Rhys factors, light, barriers and cross-sections. Cross-sections follow Alkauskas, Yan and Van de Walle (Phys. Rev. B 90, 075202), on each method's anharmonic curves. All take HSE06's electron–phonon coupling with the bands within 26 meV of the edge, uncorrected for the cell's charge, and a point charge's Sommerfeld factor at HSE06's harmonic mean mass. That analysis is by our own code. There is no spin–orbit coupling, dispersion term, vibrational entropy or narrowing of the gap by vibrations.", "lab_check": {"result": "This kind missed most of the marks that were set before it was compared with measurements. Only its levels passed. The figures are HSE06's, mostly for Si, Ge and GaN, and no gate oxide or silicon nitride was checked.", "levels": "Passed in HSE06 and DD-r²SCAN, and missed in the other two. 55 of 57 were found, and missed by 0.13 eV on average (10% of the gap), and by up to 0.67. DD-r²SCAN's missed by 0.13, HISS's by 0.18 and r²SCAN's by 0.28. Differences within a host missed by 0.14 eV, which is 90% of their mean size, though those over 0.2 eV had the right sign in 93% of pairs. The only three in oxides (Ga₂O₃ and ZnO) were all about 0.4 eV too shallow (34 to 71% of their depth). HSE06's gaps of GaN and AlN are 8% too narrow, and the other hybrids' 5 to 16% too wide. Oxides' gaps may be further off.", "relaxation_energies": "Missed. 20 were too large by 0.17 eV on average (53% of the measured mean), as an offset and not a factor, and the other hybrids' were larger still. In GaN about 0.07 eV of that comes from how the measured ones are defined. Changes within a host were good to 28%, and those over 0.1 eV had the right sign in 96% of pairs. Ten phonon energies were 37% too low, largely as they leave out the ions beyond the cell.", "light": "Missed. All 16 energies were too low, by 0.45 eV on average (17%; DD-r²SCAN's missed by 12% and HISS's by 11%) and by up to 1.3 in ZnO, though changes over 0.2 eV within a host all had the right sign. Ten widths in GaN were within 11% on average, but their order was unreliable.", "cross_sections": "Missed badly. 30 of 44 got a value. The 16 that release under three times their relaxation energy were off by a median factor of 10, and by up to 10⁵. The other 14 were off by a median factor of about 6,000, and by up to 10¹⁰ or more, nearly all too low, as were all 7 at attractive centres.", "barriers": "Missed. The cross-sections' own had a value for only 11, which missed by 0.02 eV on average, or as much as their size. Of the 16 classical barriers on the curves, 8 were under 0.1 eV, and the rest were 0.12 to 2.3 eV. So a high barrier or a small cross-section here doesn't show that the real capture is slow."}, "known_error": "A random sample, of 69 levels of 25 defects, was repeated in HSE06 in a cell about twice as large, at one k-point. In gaps over 2 eV the levels moved by 0.3% of the gap on average, the relaxation energies by 1.5% of their mean and the barriers by 5% of theirs. In narrower gaps those were 1.3%, 7% and 27%, the last mostly in a few cases. Cross-sections typically moved under twofold, but at worst by over 10⁵ (in Ge). By the later, fuller set of those repeats, about one in nine distances between the minima, and one in seven Huang–Rhys factors, moved by 10% or more. Searching 26 crossings in all coordinates changed their barriers by about 20% of their mean, and lowered 5 by over 0.1 eV. In a small cell, VASP's HSE06 repeated 172 sums of the two relaxation energies to 0.3% of their mean in the wider gaps, and to 0.5% in the narrower. In one more it ended in another electronic state, and was 55% higher. A barrier that rests on an extended curve is rough. Searching 61 defects again, with three times the random moves, found a lower state at 7 of their 183 stable charges (4%).", "definitions": "Q is the mass-weighted distance along the straight line from the higher charge's minimum (x = 0) to the lower's (x = 1). A charge's relaxation energy is its energy at the other's structure above its own minimum. Its phonon energy is from the cell's curvature along Q about that minimum, and its Huang–Rhys factor counts the phonons in its relaxation. A barrier on the curves is the least classical energy at which the two states meet, with the carrier at its band's edge. Tunnelling or a crossing off the line can make a real activation energy far lower, and a repulsive centre's field adds to it. Marcus's is (released − λ)²/4λ, for the mean relaxation energy λ, where the two are within twofold. A capture is inverted if it releases more than the final charge's relaxation energy. Light's energies are vertical ones, between the level and that band's edge. They're given where they lie in the gap and both charges keep the carrier on the defect, and don't show that it glows. A width is at half height, for a Gaussian. It takes one vibration along the line for all those in the cell, and so is narrower than they would give wherever soft and stiff ones both take part. A cross-section is for direct capture by many phonons alone, into one final structure, and is the coefficient over √(3kT/m), with the density-of-states mass. It leaves out capture through excited or hydrogen-like states, other vibrations, Auger capture and light, so a real one can be far larger. The carrier is taken to be in its band, though many oxides trap holes by themselves. A host's atom between the sites, with an empty site beside it, has sometimes just swung aside by about 1 Å, with its bonds whole. A small v is a vacancy.", "notes_with_values_in_HSE06_unless_they_name_another_method": ["Some of these results are doubtful; see the notes after them."], "band_gap_eV": {"HSE06": 1.35, "DD-r²SCAN": 1.35, "HISS": 1.72, "r²SCAN": 0.96}, "level_above_valence_band_eV": {"HSE06": 1.06, "DD-r²SCAN": 1.03, "HISS": 1.27, "r²SCAN": 0.8}, "distance_between_the_minima_u½Å": {"HSE06": 2.2, "DD-r²SCAN": 2.04, "HISS": 2.08, "r²SCAN": 2.0}, "longest_move_of_an_atom_Å": {"HSE06": 0.09, "DD-r²SCAN": 0.08, "HISS": 0.09, "r²SCAN": 0.08}, "part_of_each_relaxation_energy_from_ions_beyond_the_cell_eV": 0.01, "states": [{"charge": 0, "net_spin_μB": 1, "structure_in_HSE06": "One As lies on a 4-fold site of Ga, with 4 As at 2.47 to 2.56 Å. One Mg lies on a 4-fold site of Ga, with 4 As at 2.52 to 2.57 Å. Those two atoms are 4.07 Å apart.", "relaxation_energy_eV": {"HSE06": 0.14, "DD-r²SCAN": 0.13, "HISS": 0.14, "r²SCAN": 0.12}, "phonon_energy_meV": {"HSE06": 14, "DD-r²SCAN": 15, "HISS": 16, "r²SCAN": 15}, "Huang_Rhys_factor": {"HSE06": 8.9, "DD-r²SCAN": 8.1, "HISS": 8.7, "r²SCAN": 7.6}}, {"charge": -1, "net_spin_μB": 0, "structure_in_HSE06": "One As lies on a 4-fold site of Ga, with 4 As at 2.49 to 2.62 Å. One Mg lies on a 4-fold site of Ga, with 4 As at 2.53 to 2.56 Å. Those two atoms are 4.09 Å apart.", "relaxation_energy_eV": {"HSE06": 0.13, "DD-r²SCAN": 0.13, "HISS": 0.14, "r²SCAN": 0.11}, "phonon_energy_meV": {"HSE06": 14, "DD-r²SCAN": 15, "HISS": 16, "r²SCAN": 15}, "Huang_Rhys_factor": {"HSE06": 8.5, "DD-r²SCAN": 7.7, "HISS": 8.4, "r²SCAN": 7.2}}], "electron_capture": {"reaction": "As_Ga–Mg_Ga(0) + e⁻ → As_Ga–Mg_Ga(-1)", "centre": "neutral", "energy_released_eV": {"HSE06": 0.29, "DD-r²SCAN": 0.32, "HISS": 0.44, "r²SCAN": 0.16}, "barrier_on_the_curves_eV": {"HSE06": 0.05, "DD-r²SCAN": 0.08, "HISS": 0.18, "r²SCAN": 0.0}, "Marcus's_barrier_eV": {"HSE06": 0.05, "DD-r²SCAN": 0.07, "HISS": 0.16, "r²SCAN": 0.0}, "emitted_light_eV": {"HSE06": 0.16, "DD-r²SCAN": 0.19, "HISS": 0.3}, "its_width_at_0_K_eV": {"HSE06": 0.11, "DD-r²SCAN": 0.11, "HISS": 0.12}, "absorbed_light_that_frees_the_carrier_eV": {"HSE06": 0.43, "DD-r²SCAN": 0.45, "HISS": 0.59, "r²SCAN": 0.28}, "direct_multiphonon_cross_section_at_300_K_cm²": {"HSE06": 6.8e-15, "DD-r²SCAN": 3.2e-15, "HISS": 1.9e-16, "r²SCAN": 2e-14}, "its_range_among_the_hybrids_in_decades": 1.6, "in_HSE06": {"coupling_eV_per_u½Å": 0.028, "coupling_taken_at": "As_Ga–Mg_Ga(-1)", "Sommerfeld_factor_at_300_K": 1.0, "coefficient_at_300_K_cm³_per_s": 3.2e-07, "cross_section_cm²": {"150 K": 3.2e-15, "450 K": 8.8e-15}, "its_activation_energy_near_300_K_eV": 0.02}}, "hole_capture": {"reaction": "As_Ga–Mg_Ga(-1) + h⁺ → As_Ga–Mg_Ga(0)", "centre": "attractive", "energy_released_eV": {"HSE06": 1.06, "DD-r²SCAN": 1.03, "HISS": 1.27, "r²SCAN": 0.8}, "barrier_rests_on_an_extended_curve_in": "HSE06, DD-r²SCAN and r²SCAN", "barrier_on_the_curves_eV": {"HSE06": 1.8, "DD-r²SCAN": 1.84, "HISS": "over 2.5", "r²SCAN": 1.03}, "Marcus's_barrier_eV": {"HSE06": 1.59, "DD-r²SCAN": 1.6, "HISS": 2.23, "r²SCAN": 1.0}, "emitted_light_eV": {"HSE06": 0.92, "DD-r²SCAN": 0.9, "HISS": 1.13, "r²SCAN": 0.68}, "its_width_at_0_K_eV": {"HSE06": 0.11, "DD-r²SCAN": 0.11, "HISS": 0.12, "r²SCAN": 0.11}, "absorbed_light_that_frees_the_carrier_eV": {"HSE06": 1.19, "DD-r²SCAN": 1.16, "HISS": 1.42, "r²SCAN": 0.91}, "doubts_on_the_cross_section": "In HSE06 the capture releases over three times its relaxation energy, where one vibration gives far too little, and other routes usually take over. An attractive centre often captures much faster through its hydrogen-like states.", "direct_multiphonon_cross_section_at_300_K_cm²": {"HSE06": "under 1e-24", "DD-r²SCAN": "under 1e-24", "HISS": "under 1e-24", "r²SCAN": "under 1e-24"}, "in_HSE06": {"coupling_eV_per_u½Å": 0.0012, "coupling_taken_at": "As_Ga–Mg_Ga(0)", "Sommerfeld_factor_at_300_K": 4.5}}, "agreement_between_methods": {"the_level_lies": {"in the gap's upper half": "HSE06, DD-r²SCAN, HISS and r²SCAN"}, "the_lower_barrier_on_the_curves_is": {"the electron's": "HSE06, DD-r²SCAN, HISS and r²SCAN"}, "the_electron's_capture_is": {"inverted": "HSE06, DD-r²SCAN, HISS and r²SCAN"}, "the_hole's_capture_is": {"inverted": "HSE06, DD-r²SCAN, HISS and r²SCAN"}, "range_of_λ_among_the_hybrids_as_percent_of_its_mean": 11}, "atoms_in_HSE06": {"orbital_that_takes_the_carrier": "By Löwdin's projections at x = 0.5 and one k-point, which can make like atoms differ, it has 16% on As8 (mostly p), 16% on As7 (mostly p), 15% on As1 (mostly s), 14% on As5 (mostly p) and 6% on As2 (mostly p), and 11% on the half of the atoms that is furthest from the defect.", "bonds_and_near_distances_that_change_most_Å_from_0_to_-1": ["As7–As1 2.562 → 2.616", "As8–As1 2.562 → 2.616", "As5–As1 2.527 → 2.575", "Ga1–As7 2.481 → 2.439", "As8–Ga2 2.481 → 2.439", "Ga3–As5 2.469 → 2.430"], "columns": "atom | place at x = 0, in Å from the defect's middle | move to x = 1, in Å | moments at x = 0 and 1, in μB | Bader charges likewise", "nearest_atoms": ["As1 | 1.44 0.03 1.44 | 0.04 -0.03 0.04 | 0.08 0.00 | 0.15 0.25", "Mg1 | -1.44 -0.03 -1.44 | 0.03 0.00 0.03 | 0.00 0.00 | 1.57 1.57", "As2 | 0.03 1.49 0.03 | 0.03 -0.02 0.03 | 0.07 0.00 | -0.80 -0.86", "As3 | -2.92 -1.45 0.03 | 0.00 -0.01 0.00 | 0.00 0.00 | -1.06 -1.06", "As4 | 0.03 -1.45 -2.92 | 0.00 -0.01 0.00 | 0.00 0.00 | -1.06 -1.06", "As5 | 2.88 1.52 2.88 | 0.03 0.08 0.03 | 0.15 0.00 | -0.61 -0.70", "As6 | -2.88 1.48 -2.88 | 0.01 -0.01 0.01 | 0.01 0.00 | -1.06 -1.06", "As7 | -0.11 -1.44 2.86 | -0.07 -0.02 0.02 | 0.17 0.00 | -0.61 -0.70", "As8 | 2.86 -1.44 -0.11 | 0.02 -0.02 -0.07 | 0.17 0.00 | -0.61 -0.70", "Ga1 | -1.51 -2.86 1.37 | -0.02 -0.01 0.03 | 0.01 0.00 | 0.81 0.81", "Ga2 | 1.37 -2.86 -1.51 | 0.03 -0.01 -0.02 | 0.01 0.00 | 0.81 0.81", "Ga3 | 4.27 2.89 1.36 | 0.01 0.02 0.02 | 0.01 0.00 | 0.81 0.81"]}, "curves_in_HSE06": {"columns": "x | Q in u½Å | the cell's energy in eV above its own minimum, of As_Ga–Mg_Ga(0) | of As_Ga–Mg_Ga(-1). Brackets mark a point that the curve leaves out, as one charge's electrons are changing their state there or before it, and a dash one that wasn't obtained.", "points": ["-4.89 | -10.76 | 2.594 | (3.388)", "-3.55 | -7.81 | 1.394 | (2.102)", "-2.29 | -5.03 | 0.590 | 1.148", "-1.08 | -2.38 | 0.135 | 0.483", "0.00 | 0.00 | 0.000 | 0.117", "0.25 | 0.55 | 0.007 | 0.066", "0.50 | 1.10 | 0.030 | 0.030", "0.75 | 1.65 | 0.068 | 0.008", "1.00 | 2.20 | 0.121 | 0.000", "2.08 | 4.58 | 0.535 | 0.146", "3.18 | 6.98 | 1.260 | 0.610", "4.27 | 9.38 | 2.291 | 1.405", "5.41 | 11.90 | (3.647) | 2.600"]}, "host_crystal": {"primitive_cell_Å": ["2.8340 -2.8341 0.0000", "-2.8340 0.0000 -2.8340", "2.8340 2.8341 0.0000"], "supercell_matrix": [[3, 6, 3], [3, 0, 3], [3, 0, -3]], "nearest_image_Å": 17, "means_over_directions_in_r²SCAN": {"optical_permittivity": 11.67, "static_permittivity": 13.6, "mean_longitudinal_optical_phonon_meV": 36}, "masses_of_one_band_and_valley_in_HSE06": {"electron": {"density_of_states": 0.061, "harmonic_mean": 0.061}, "hole": {"density_of_states": 0.58, "harmonic_mean": 0.13}}}, "notes_on_the_results": {"notes_with_values_in_HSE06_unless_they_name_another_method": ["In this host bonds that should be equal can come out slightly unequal. "]}, "run_times": ["HSE06 relaxation and search for lower electronic states in our DFT code, 3 runs (216 atoms): 26 to 34 s each on one H100.", "HSE06 in our DFT code: both charges' relaxations, the points of both curves, and the searches for lower electronic states (216 atoms): 246 s on one H100.", "HSE06 relaxation of the perfect supercell, and band edges in the primitive cell, in our DFT code (216 atoms): 13 s on one H200.", "HSE06 electron–phonon couplings with the band edges in our DFT code (216 atoms): 177 s on one H100.", "DD-r²SCAN in our DFT code: both charges' relaxations, the points of both curves, and the searches for lower electronic states (216 atoms): 324 s on one H100.", "DD-r²SCAN relaxation of the perfect supercell, and band edges in the primitive cell, in our DFT code (216 atoms): 17 s on one H100.", "HISS in our DFT code: both charges' relaxations, the points of both curves, and the searches for lower electronic states (216 atoms): 283 s on one H100.", "HISS relaxation of the perfect supercell, and band edges in the primitive cell, in our DFT code (216 atoms): 24 s on one H100.", "r²SCAN in our DFT code: both charges' relaxations, the points of both curves, and the searches for lower electronic states (216 atoms): 2,000 s on 32 vCPUs (AMD EPYC 9755).", "r²SCAN relaxation of the perfect supercell, and band edges in the primitive cell, in our DFT code (216 atoms): 34 s on 32 vCPUs (AMD EPYC)."]}